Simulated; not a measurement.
{"formula": "RbSr2US5", "space_group": "Immm", "property": "electric field gradients and quadrupole couplings", "method": {"name": "r²SCAN+rVV10", "program": "dft", "known_error": "In our tests on 74 crystals, none a known magnet or with a U, 83 quadrupole couplings lay typically 10% from the measured ones, but small ones can be far off, and in four salts with nearly degenerate d orbitals Fe's Mössbauer splittings were mostly 1.6 to 3 times too large."}, "notes": ["The gradients are for atoms at rest. Vzz is the tensor's principal value of largest size. A coupling is the size of eQVzz/h, for the isotope's tabulated quadrupole moment Q (Stone, IAEA, INDC(NDS)-0833, 2021). A site's number counts its element's sites in the structure's order.", "Spin–orbit coupling is left out, which can move the gradients at and beside U. In our tests it moved some heavy elements' by next to nothing, and Bi's in Bi₂Se₃ by over half.", "The gradients are those of the magnetic state, whose order, uneven filling of the orbitals or slight distortion can give a site a gradient or an asymmetry that the structure's symmetry forbids. Where it makes a site's atoms differ, the largest is given. An NQR line leaves out the hyperfine field of that order, which would split it.", "The remaining notes are on the crystal's structure and ground state.", "A partly filled 5f shell has several states in r²SCAN, and a calculation can end in one that is up to 0.1 eV per atom above the lowest, with another gap and another ranking of the magnetic orders.", "The ground state's moments on uranium are the spins alone, without the orbital moments that spin–orbit coupling brings. The real moments on uranium, and their order, may be quite different, or they may vanish.", "r²SCAN puts the filled 5f levels of uranium too high and the empty ones too low, so the real gap may be much wider than r²SCAN's.", "With spin–orbit coupling a gap in r²SCAN+rVV10 is usually too narrow, so it needn't be nearer the real one than the gap without.", "r²SCAN+rVV10 can choose the wrong magnetic order, or give one to a crystal that really has none."], "caution": "Some of these results are doubtful; see the notes after them.", "values": {"sites": {"Rb": {"Vzz_1e21_V_per_m2": 3.08, "asymmetry": 0.48, "Vzz_axis": "along c", "isotope": "87Rb", "quadrupole_coupling_size_MHz": 9.94, "highest_NQR_line_MHz": 5.15}, "Sr": {"Vzz_1e21_V_per_m2": -3.99, "asymmetry": 0.64, "isotope": "87Sr", "quadrupole_coupling_size_MHz": 29.5, "highest_NQR_line_MHz": 4.74}, "U": {"Vzz_1e21_V_per_m2": null}, "S1": {"Vzz_1e21_V_per_m2": -0.91, "asymmetry": 0.88, "isotope": "33S", "quadrupole_coupling_size_MHz": 1.52, "highest_NQR_line_MHz": 0.853}, "S2": {"Vzz_1e21_V_per_m2": 2.76, "asymmetry": 0.22, "isotope": "33S", "quadrupole_coupling_size_MHz": 4.64, "highest_NQR_line_MHz": 2.34}}}, "structure": {"cell": {"a": 5.09, "b": 7.396, "c": 14.142}, "sites": [["Rb", "2a", 0, 0, 0], ["Sr", "4j", 0.5, 0, 0.2892], ["U", "2c", 0.5, 0.5, 0], ["S", "2d", 0.5, 0, 0.5], ["S", "8l", 0, 0.2351, 0.3634]], "relaxed_in": "r²SCAN+rVV10", "starting_structure": "a calculated one from the Alexandria database"}, "ground_state": {"method": "r²SCAN+rVV10", "program": "dft", "energy_above_hull_meV_per_atom": 55, "magnetic_order": "antiferromagnetic"}, "notes_on_the_results": {"notes": ["In 10²¹ V/m², Vzz comes out as −15.4 (asymmetry 0.24) at U. That isn't given as a value, since the f shell may be partly filled, and this calculation can't be relied on for which of its orbitals are filled.", "Where the asymmetry is near 1, Vzz's sign and axis say little."]}, "run_times": {"this_property": ["r²SCAN+rVV10 single point with electric field gradients (18 atoms, 96 k-points, spin-polarised): 56 s on 16 vCPUs (Intel Xeon)."]}}